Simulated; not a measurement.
{"series": "a molecule that passivates one dangling bond and frees an H atom (at H106, a dangling bond on Si, backed by two Si and one Ge (a centre of the Pb family)) in a stack of SiO₂ on strained Si₀.₅Ge₀.₅(001), by the molecule", "what_changes": "the molecule", "about": "These values are gathered from the members' own records, and the series may have further members that aren't given here. A pair of members is compared in the methods that have both. The methods disagree on it if two put it in opposite orders, each by more than any stated margin, and it's otherwise too close to tell if one is within that margin. Signs are counted likewise. A percentage is null where the mean size is within the margin. Agreement between methods doesn't show that they're right.", "quantities": [{"quantity": "the barrier from the start, in eV", "methods_and_checks": ["Plane-wave PAW DFT, with waves that fade out about a cutoff of 510 eV and end at 561, the one k-point (¼, ¼, ¼) and 0.01 eV of Gaussian smearing. A learned potential proposed each route, and r²SCAN and HSE06 each relaxed its ends and its elastic band, unless a member's note says otherwise. The other hybrids are single points on HSE06's path, and the other functionals on r²SCAN's. Each member has its own lowest route, so the partner atoms can differ, as well as what the series changes. A route has a start and an end. Each is this route's own local minimum, with the reactants or the products side by side, and their lowest form can lie well under it. A site alone was relaxed once from the clean stack's structure, with no search for lower forms. Against 10 measured activation energies of H₂'s reaction with dangling bonds and of the H's loss, with zero-point terms, HSE06 was 0.35 eV off on average (16% of their size). That missed our marks, but beat predicting no change between like cases. The others' mean misses were: HISS 0.36 eV (17%), r²SCAN 0.39 eV (18%). At the Si and Ge of a channel, its barriers counted from H₂ in the gas were on average 0.33 eV too low (21%), and its energies to free an H atom 0.48 eV too high (18%). Some of the measured barriers count from H₂ dissolved in the oxide, which could move that first error by 0.1 eV (6%) either way. Those are all in Si, SiGe, SiC or SiO₂, and no other material's, passivant's or step's energy was checked. On SiO₂ on strained Si₀.₅Ge₀.₅(001): The disorder of so small a cell leaves a built-in field of about 0.5 V/nm in the film, in HSE06, which shifts its levels with depth."], "members": [{"member": "HCl", "note": "In HSE06 and r²SCAN the H that is given off ends bonded to Ge93, and not as a free atom. In r²SCAN another route's end, with the products placed otherwise, lies 0.08 eV under this one's, so the barrier from there is that much higher."}, {"member": "HF", "note": "In HSE06 and r²SCAN the H that is given off ends bonded to Ge93, and not as a free atom. In HSE06 and r²SCAN the program warned that an end may lie above its minimum, which would make the barrier from it too low. In HSE06 and r²SCAN the path passes a well of at least 0.37 eV, so it is more than one step, and only one of its tops was climbed. In HSE06 and r²SCAN the path dips at least 0.37 eV under its end on that side of the top, so the barrier from that dip is higher.", "HSE06": 1.39, "HISS": 1.52, "LC-ωPBE": 1.36, "r²SCAN": 1.3, "r²SCAN+rVV10": 1.31, "RPBE": 1.1}, {"member": "H₂", "note": "In HSE06 and r²SCAN the H that is given off ends bonded to Ge93, and not as a free atom. In r²SCAN another route's start, with the reactants placed otherwise, lies 0.06 eV under this one's, so the barrier from there is that much higher.", "HSE06": 1.13, "HISS": 1.07, "LC-ωPBE": 0.99, "r²SCAN": 1.08, "r²SCAN+rVV10": 1.07, "RPBE": 1.25}]}, {"quantity": "the reverse barrier, in eV", "methods_and_checks": ["Plane-wave PAW DFT, with waves that fade out about a cutoff of 510 eV and end at 561, the one k-point (¼, ¼, ¼) and 0.01 eV of Gaussian smearing. A learned potential proposed each route, and r²SCAN and HSE06 each relaxed its ends and its elastic band, unless a member's note says otherwise. The other hybrids are single points on HSE06's path, and the other functionals on r²SCAN's. Each member has its own lowest route, so the partner atoms can differ, as well as what the series changes. A route has a start and an end. Each is this route's own local minimum, with the reactants or the products side by side, and their lowest form can lie well under it. A site alone was relaxed once from the clean stack's structure, with no search for lower forms. Against 10 measured activation energies of H₂'s reaction with dangling bonds and of the H's loss, with zero-point terms, HSE06 was 0.35 eV off on average (16% of their size). That missed our marks, but beat predicting no change between like cases. The others' mean misses were: HISS 0.36 eV (17%), r²SCAN 0.39 eV (18%). At the Si and Ge of a channel, its barriers counted from H₂ in the gas were on average 0.33 eV too low (21%), and its energies to free an H atom 0.48 eV too high (18%). Some of the measured barriers count from H₂ dissolved in the oxide, which could move that first error by 0.1 eV (6%) either way. Those are all in Si, SiGe, SiC or SiO₂, and no other material's, passivant's or step's energy was checked. On SiO₂ on strained Si₀.₅Ge₀.₅(001): The disorder of so small a cell leaves a built-in field of about 0.5 V/nm in the film, in HSE06, which shifts its levels with depth."], "members": [{"member": "HCl", "note": "In HSE06 and r²SCAN the H that is given off ends bonded to Ge93, and not as a free atom. In r²SCAN another route's end, with the products placed otherwise, lies 0.08 eV under this one's, so the barrier from there is that much higher.", "HSE06": 0.99, "HISS": 1.06, "LC-ωPBE": 1.11, "r²SCAN": 1.0, "r²SCAN+rVV10": 1.0, "RPBE": 0.95}, {"member": "HF", "note": "In HSE06 and r²SCAN the H that is given off ends bonded to Ge93, and not as a free atom. In HSE06 and r²SCAN the program warned that an end may lie above its minimum, which would make the barrier from it too low. In HSE06 and r²SCAN the path passes a well of at least 0.37 eV, so it is more than one step, and only one of its tops was climbed. In HSE06 and r²SCAN the path dips at least 0.37 eV under its end on that side of the top, so the barrier from that dip is higher.", "HSE06": 1.36, "HISS": 1.51, "r²SCAN+rVV10": 1.37, "RPBE": 1.13}, {"member": "H₂O", "note": "In HSE06 and r²SCAN the step between the relaxed ends differs from its name, as Si100–O209 is bonded at both ends. In HSE06 and r²SCAN the H that is given off ends bonded to Si90, and not as a free atom. In HSE06 and r²SCAN an atom over 5 Å away moves by over 0.4 Å between the ends, so the energies may include a change in the stack itself. In r²SCAN another route's start, with the reactants placed otherwise, lies 0.06 eV under this one's, so the barrier from there is that much higher.", "HSE06": 1.15, "HISS": 1.33, "LC-ωPBE": 1.36, "r²SCAN": 1.14, "r²SCAN+rVV10": 1.12, "RPBE": 1.04}, {"member": "NH₃", "note": "In HSE06 and r²SCAN the step between the relaxed ends differs from its name, as Si100–N209 is bonded at both ends. In HSE06 and r²SCAN the H that is given off ends bonded to Si90, and not as a free atom. In HSE06 and r²SCAN an atom over 5 Å away moves by over 0.4 Å between the ends, so the energies may include a change in the stack itself. In r²SCAN another route's end, with the products placed otherwise, lies 0.08 eV under this one's, so the barrier from there is that much higher.", "HSE06": 0.61, "HISS": 0.8, "LC-ωPBE": 0.86, "r²SCAN": 0.58, "r²SCAN+rVV10": 0.56, "RPBE": 0.44}]}, {"quantity": "the reaction energy, in eV", "methods_and_checks": ["Plane-wave PAW DFT, with waves that fade out about a cutoff of 510 eV and end at 561, the one k-point (¼, ¼, ¼) and 0.01 eV of Gaussian smearing. A learned potential proposed each route, and r²SCAN and HSE06 each relaxed its ends and its elastic band, unless a member's note says otherwise. The other hybrids are single points on HSE06's path, and the other functionals on r²SCAN's. Each member has its own lowest route, so the partner atoms can differ, as well as what the series changes. A route has a start and an end. Each is this route's own local minimum, with the reactants or the products side by side, and their lowest form can lie well under it. A site alone was relaxed once from the clean stack's structure, with no search for lower forms. Against 10 measured activation energies of H₂'s reaction with dangling bonds and of the H's loss, with zero-point terms, HSE06 was 0.35 eV off on average (16% of their size). That missed our marks, but beat predicting no change between like cases. The others' mean misses were: HISS 0.36 eV (17%), r²SCAN 0.39 eV (18%). At the Si and Ge of a channel, its barriers counted from H₂ in the gas were on average 0.33 eV too low (21%), and its energies to free an H atom 0.48 eV too high (18%). Some of the measured barriers count from H₂ dissolved in the oxide, which could move that first error by 0.1 eV (6%) either way. Those are all in Si, SiGe, SiC or SiO₂, and no other material's, passivant's or step's energy was checked. On SiO₂ on strained Si₀.₅Ge₀.₅(001): The disorder of so small a cell leaves a built-in field of about 0.5 V/nm in the film, in HSE06, which shifts its levels with depth."], "members": [{"member": "HCl", "note": "In HSE06 and r²SCAN the H that is given off ends bonded to Ge93, and not as a free atom. In r²SCAN another route's end, with the products placed otherwise, lies 0.08 eV under this one's, so the barrier from there is that much higher.", "HSE06": -0.28, "HISS": -0.29, "LC-ωPBE": -0.29, "r²SCAN": -0.37, "r²SCAN+rVV10": -0.37, "RPBE": -0.3}, {"member": "HF", "note": "In HSE06 and r²SCAN the H that is given off ends bonded to Ge93, and not as a free atom. In HSE06 and r²SCAN the program warned that an end may lie above its minimum, which would make the barrier from it too low. In HSE06 and r²SCAN the path passes a well of at least 0.37 eV, so it is more than one step, and only one of its tops was climbed. In HSE06 and r²SCAN the path dips at least 0.37 eV under its end on that side of the top, so the barrier from that dip is higher.", "HSE06": 0.03, "HISS": 0.01, "LC-ωPBE": -0.01, "r²SCAN": -0.08, "r²SCAN+rVV10": -0.06, "RPBE": -0.02}], "agreement": {"margin": 0.05, "all methods": {"on_each_member's_sign": {"agree": 1, "disagree": 0, "too_close_to_tell": 1}, "on_each_pair's_order": {"agree": 1, "disagree": 0}}, "HISS against HSE06": {"on_each_member's_sign": {"agree": 1, "disagree": 0, "too_close_to_tell": 1}, "on_each_pair's_order": {"agree": 1, "disagree": 0}, "mean_difference": -0.015, "mean_absolute_difference_as_percent_of_the_mean_size": 9.7, "mean_absolute_difference_in_changes_between_members_as_percent_of_their_mean_size": 3.2}, "LC-ωPBE against HSE06": {"on_each_member's_sign": {"agree": 1, "disagree": 0, "too_close_to_tell": 1}, "on_each_pair's_order": {"agree": 1, "disagree": 0}, "mean_difference": -0.025, "mean_absolute_difference_as_percent_of_the_mean_size": 16.1, "mean_absolute_difference_in_changes_between_members_as_percent_of_their_mean_size": 9.7}, "r²SCAN against HSE06": {"on_each_member's_sign": {"agree": 1, "disagree": 0, "too_close_to_tell": 1}, "on_each_pair's_order": {"agree": 1, "disagree": 0}, "mean_difference": -0.1, "mean_absolute_difference_as_percent_of_the_mean_size": 64.5, "mean_absolute_difference_in_changes_between_members_as_percent_of_their_mean_size": 6.5}, "r²SCAN+rVV10 against HSE06": {"on_each_member's_sign": {"agree": 1, "disagree": 0, "too_close_to_tell": 1}, "on_each_pair's_order": {"agree": 1, "disagree": 0}, "mean_difference": -0.09, "mean_absolute_difference_as_percent_of_the_mean_size": 58.1, "mean_absolute_difference_in_changes_between_members_as_percent_of_their_mean_size": 0.0}, "RPBE against HSE06": {"on_each_member's_sign": {"agree": 1, "disagree": 0, "too_close_to_tell": 1}, "on_each_pair's_order": {"agree": 1, "disagree": 0}, "mean_difference": -0.035, "mean_absolute_difference_as_percent_of_the_mean_size": 22.6, "mean_absolute_difference_in_changes_between_members_as_percent_of_their_mean_size": 9.7}}}, {"quantity": "the top's height over the separated reactants, with the site neutral, any molecule in the gas and any carrier at the band edge of Si₀.₅Ge₀.₅, in eV", "methods_and_checks": ["Plane-wave PAW DFT, with waves that fade out about a cutoff of 510 eV and end at 561, the one k-point (¼, ¼, ¼) and 0.01 eV of Gaussian smearing. A learned potential proposed each route, and r²SCAN and HSE06 each relaxed its ends and its elastic band, unless a member's note says otherwise. The other hybrids are single points on HSE06's path, and the other functionals on r²SCAN's. Each member has its own lowest route, so the partner atoms can differ, as well as what the series changes. A route has a start and an end. Each is this route's own local minimum, with the reactants or the products side by side, and their lowest form can lie well under it. A site alone was relaxed once from the clean stack's structure, with no search for lower forms. Against 10 measured activation energies of H₂'s reaction with dangling bonds and of the H's loss, with zero-point terms, HSE06 was 0.35 eV off on average (16% of their size). That missed our marks, but beat predicting no change between like cases. The others' mean misses were: HISS 0.36 eV (17%), r²SCAN 0.39 eV (18%). At the Si and Ge of a channel, its barriers counted from H₂ in the gas were on average 0.33 eV too low (21%), and its energies to free an H atom 0.48 eV too high (18%). Some of the measured barriers count from H₂ dissolved in the oxide, which could move that first error by 0.1 eV (6%) either way. Those are all in Si, SiGe, SiC or SiO₂, and no other material's, passivant's or step's energy was checked. On SiO₂ on strained Si₀.₅Ge₀.₅(001): The disorder of so small a cell leaves a built-in field of about 0.5 V/nm in the film, in HSE06, which shifts its levels with depth."], "members": [{"member": "HCl", "note": "In HSE06 and r²SCAN the H that is given off ends bonded to Ge93, and not as a free atom. In r²SCAN another route's end, with the products placed otherwise, lies 0.08 eV under this one's, so the barrier from there is that much higher."}, {"member": "HF", "note": "In HSE06 and r²SCAN the H that is given off ends bonded to Ge93, and not as a free atom. In HSE06 and r²SCAN the program warned that an end may lie above its minimum, which would make the barrier from it too low. In HSE06 and r²SCAN the path passes a well of at least 0.37 eV, so it is more than one step, and only one of its tops was climbed. In HSE06 and r²SCAN the path dips at least 0.37 eV under its end on that side of the top, so the barrier from that dip is higher.", "HISS": 1.36, "LC-ωPBE": 1.25, "r²SCAN": 1.0, "r²SCAN+rVV10": 0.85, "RPBE": 1.3}, {"member": "H₂", "note": "In HSE06 and r²SCAN the H that is given off ends bonded to Ge93, and not as a free atom. In r²SCAN another route's start, with the reactants placed otherwise, lies 0.06 eV under this one's, so the barrier from there is that much higher.", "HSE06": 1.25, "HISS": 1.16, "LC-ωPBE": 1.11, "r²SCAN": 1.21, "r²SCAN+rVV10": 1.11, "RPBE": 1.62}, {"member": "H₂O", "note": "In HSE06 and r²SCAN the step between the relaxed ends differs from its name, as Si100–O209 is bonded at both ends. In HSE06 and r²SCAN the H that is given off ends bonded to Si90, and not as a free atom. In HSE06 and r²SCAN an atom over 5 Å away moves by over 0.4 Å between the ends, so the energies may include a change in the stack itself. In r²SCAN another route's start, with the reactants placed otherwise, lies 0.06 eV under this one's, so the barrier from there is that much higher.", "HSE06": 0.89, "HISS": 0.96, "LC-ωPBE": 1.0, "r²SCAN": 0.68, "r²SCAN+rVV10": 0.49, "RPBE": 1.26}, {"member": "NH₃", "note": "In HSE06 and r²SCAN the step between the relaxed ends differs from its name, as Si100–N209 is bonded at both ends. In HSE06 and r²SCAN the H that is given off ends bonded to Si90, and not as a free atom. In HSE06 and r²SCAN an atom over 5 Å away moves by over 0.4 Å between the ends, so the energies may include a change in the stack itself. In r²SCAN another route's end, with the products placed otherwise, lies 0.08 eV under this one's, so the barrier from there is that much higher.", "HISS": 0.9, "LC-ωPBE": 0.94, "r²SCAN": 0.58, "r²SCAN+rVV10": 0.34, "RPBE": 1.18}]}, {"quantity": "the reaction energy between the separated reactants and products, in eV", "methods_and_checks": ["Plane-wave PAW DFT, with waves that fade out about a cutoff of 510 eV and end at 561, the one k-point (¼, ¼, ¼) and 0.01 eV of Gaussian smearing. A learned potential proposed each route, and r²SCAN and HSE06 each relaxed its ends and its elastic band, unless a member's note says otherwise. The other hybrids are single points on HSE06's path, and the other functionals on r²SCAN's. Each member has its own lowest route, so the partner atoms can differ, as well as what the series changes. A route has a start and an end. Each is this route's own local minimum, with the reactants or the products side by side, and their lowest form can lie well under it. A site alone was relaxed once from the clean stack's structure, with no search for lower forms. Against 10 measured activation energies of H₂'s reaction with dangling bonds and of the H's loss, with zero-point terms, HSE06 was 0.35 eV off on average (16% of their size). That missed our marks, but beat predicting no change between like cases. The others' mean misses were: HISS 0.36 eV (17%), r²SCAN 0.39 eV (18%). At the Si and Ge of a channel, its barriers counted from H₂ in the gas were on average 0.33 eV too low (21%), and its energies to free an H atom 0.48 eV too high (18%). Some of the measured barriers count from H₂ dissolved in the oxide, which could move that first error by 0.1 eV (6%) either way. Those are all in Si, SiGe, SiC or SiO₂, and no other material's, passivant's or step's energy was checked. On SiO₂ on strained Si₀.₅Ge₀.₅(001): The disorder of so small a cell leaves a built-in field of about 0.5 V/nm in the film, in HSE06, which shifts its levels with depth."], "members": [{"member": "HCl", "note": "In HSE06 and r²SCAN the H that is given off ends bonded to Ge93, and not as a free atom. In r²SCAN another route's end, with the products placed otherwise, lies 0.08 eV under this one's, so the barrier from there is that much higher.", "HSE06": 0.75, "LC-ωPBE": 0.6, "r²SCAN+rVV10": 0.43, "RPBE": 1.19}, {"member": "HF", "note": "In HSE06 and r²SCAN the H that is given off ends bonded to Ge93, and not as a free atom. In HSE06 and r²SCAN the program warned that an end may lie above its minimum, which would make the barrier from it too low. In HSE06 and r²SCAN the path passes a well of at least 0.37 eV, so it is more than one step, and only one of its tops was climbed. In HSE06 and r²SCAN the path dips at least 0.37 eV under its end on that side of the top, so the barrier from that dip is higher.", "HSE06": 0.33, "HISS": 0.22, "LC-ωPBE": 0.15, "r²SCAN": 0.26, "r²SCAN+rVV10": 0.19, "RPBE": 0.58}, {"member": "H₂", "note": "In HSE06 and r²SCAN the H that is given off ends bonded to Ge93, and not as a free atom. In r²SCAN another route's start, with the reactants placed otherwise, lies 0.06 eV under this one's, so the barrier from there is that much higher.", "HSE06": 1.11, "HISS": 1.03, "LC-ωPBE": 0.95, "r²SCAN": 1.25, "r²SCAN+rVV10": 1.22, "RPBE": 1.35}]}]}